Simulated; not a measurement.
{"formula": "Ba3SnTeS4", "space_group": "Cmcm", "property": "Seebeck coefficient against doping and temperature", "of": {"carriers": "holes"}, "method": {"name": "Boltzmann equation at a constant relaxation time, on r²SCAN's bands with spin–orbit coupling and without rVV10", "program": "The DFT code and BoltzTraP2 26.3.1", "known_error": "In our only tests with gaps over 1 eV in r²SCAN, on three oxides and TiCoSb, whose gaps reach 2.2 eV, it fell short of all 14 measured coefficients, typically by a third. Our checks add no k-points between the lines that a note describes, so a value can occasionally be off by several times what they show, above all where many bands cross near an edge, as in a supercell."}, "notes": ["Each mass is that of one parabolic band with as many holes and the same conductivity or Seebeck coefficient.", "The values without an axis are for grains of all orientations side by side.", "While one sign of carrier conducts, the coefficient depends on how the relaxation time changes with energy, and not on its length. The second set of values has scattering in proportion to the density of states, which in doped crystals missed measurements by more, nearly always falling short, and sometimes had the wrong sign.", "The highest power factor is sought among the dopings of 10¹⁷ to 10²¹ per cm³ that give the coefficient the carriers' own sign, and leave the Fermi level within 0.5 eV of the gap.", "Doping only moves the Fermi level in the static crystal's bands, which is crude at 10²¹ per cm³. Phonon drag and polarons are left out, and whether the crystal can be so doped or so heated isn't calculated.", "The remaining notes are on the crystal's structure and ground state.", "The gap in r²SCAN+rVV10 is typically 20 to 30% too narrow, by our tests.", "With spin–orbit coupling a gap in r²SCAN+rVV10 is usually too narrow, so it needn't be nearer the real one than the gap without."], "structure": {"cell": {"a": 6.968, "b": 16.442, "c": 9.795}, "sites": [["Ba", "4c", 0, 0.0498, 0.25], ["Ba", "8f", 0, 0.3456, 0.0164], ["Sn", "4c", 0, 0.8162, 0.25], ["Te", "4c", 0, 0.504, 0.25], ["S", "8f", 0, 0.1068, 0.5475], ["S", "8g", 0.2264, 0.2313, 0.25]], "relaxed_in": "r²SCAN+rVV10", "starting_structure": "a calculated one from the Open Quantum Materials Database"}, "values": {"net_doping_per_cm3": [1e+18, 1e+19, 1e+20, 1e+21], "seebeck_coefficient_microvolt_per_K": {"300 K": [612, 416, 240, 91], "600 K": [715, 517, 321, 131], "900 K": [748, 550, 352, 153]}, "seebeck_coefficient_with_scattering_by_density_of_states_microvolt_per_K": {"300 K": [490, 295, 125, 66], "600 K": [633, 436, 246, 100], "900 K": [698, 500, 305, 127]}, "seebeck_coefficient_by_axis_microvolt_per_K": {"a": {"300 K": [615, 419, 244, 93], "600 K": [717, 518, 322, 129], "900 K": [747, 549, 350, 150]}, "b": {"300 K": [614, 418, 233, 65], "600 K": [694, 496, 298, 104], "900 K": [723, 525, 326, 126]}, "c": {"300 K": [590, 396, 225, 110], "600 K": [736, 538, 344, 169], "900 K": [782, 584, 386, 192]}}, "conductivity_over_relaxation_time_1e18_per_ohm_m_s": {"300 K": [0.018, 0.18, 1.7, 14], "600 K": [0.014, 0.14, 1.4, 12], "900 K": [0.012, 0.12, 1.2, 10]}, "conductivity_over_relaxation_time_by_axis_1e18_per_ohm_m_s": {"a": {"300 K": [0.04, 0.4, 3.8, 33], "600 K": [0.032, 0.32, 3.1, 28], "900 K": [0.026, 0.26, 2.6, 23]}, "b": {"300 K": [0.0089, 0.088, 0.85, 6.1], "600 K": [0.0062, 0.062, 0.6, 4.7], "900 K": [0.0046, 0.046, 0.45, 3.6]}, "c": {"300 K": [0.0061, 0.06, 0.53, 4.1], "600 K": [0.0047, 0.047, 0.46, 4.4], "900 K": [0.0044, 0.044, 0.44, 4.3]}}, "fermi_level_below_the_valence_band_top_eV": {"300 K": [-0.11, -0.05, 0.02, 0.12], "600 K": [-0.29, -0.17, -0.05, 0.1], "900 K": [-0.5, -0.32, -0.14, 0.06]}, "conductivity_mass_in_electron_masses": {"300 K": [1.5, 1.5, 1.6, 2.0], "600 K": [2.0, 2.0, 2.0, 2.3], "900 K": [2.4, 2.4, 2.4, 2.7]}, "seebeck_mass_in_electron_masses": {"300 K": [2.5, 2.5, 2.9, 3.2], "600 K": [2.8, 2.8, 2.8, 2.5], "900 K": [2.4, 2.4, 2.4, 2.1]}, "highest_power_factor_over_relaxation_time_1e10_W_per_m_K2_s": {"300 K": 15, "600 K": 23, "900 K": 25}, "doping_at_that_power_factor_per_cm3": {"300 K": 5e+20, "600 K": 6e+20, "900 K": 7e+20}, "seebeck_coefficient_at_that_power_factor_microvolt_per_K": {"300 K": 140, "600 K": 178, "900 K": 190}, "gap_of_these_bands_eV": 2.1}, "ground_state": {"method": "r²SCAN+rVV10", "program": "dft", "energy_above_hull_meV_per_atom": 10, "magnetic_order": "none"}, "notes_on_the_results": {"notes": ["The bands have a gap of 2.10 eV, against a gap of 2.23 eV without spin–orbit coupling.", "Within 0.3 eV of their top, the valence bands have maxima at Γ (one valley), at Γ (one valley, 0.05 eV lower) and at Γ (one valley, 0.07 eV lower).", "The sums count the calculated bands' states within 1.2 eV of the band edges, with BoltzTraP2's limit on the Fermi function's argument (fd._FD_XMAX) set to 60. For the second set, our script finds the mean squared velocity at each energy in bins of 0.005 meV, on up to eight randomly shifted k-meshes.", "BoltzTraP2 interpolated the bands from 190 k-points that symmetry leaves distinct, and misses further points near the edges by about 1 meV. The crystal's lattice planes lie up to 9.8 Å apart, so each k-point near a band edge was put on a line of 12 across the zone, at right angles to those planes. As a check, the sums were repeated with lines of half as many, and with a Fourier series that is smoother from one line to the next, each time with other random shifts. That changes the given tables of Seebeck coefficients and conductivities by 2% or less, with a coefficient's size taken as at least 86 μV/K and at most 500."]}, "run_times": {"this_property": ["r²SCAN single point, 2 runs (18 atoms): 21 s (72 k-points) and 22 s (24 k-points) on 4 vCPUs (AMD EPYC).", "r²SCAN single point with band energies (18 atoms, 24 k-points, bands at 49 k-points): 18 s on 16 vCPUs (AMD EPYC).", "r²SCAN single point with band energies (18 atoms, 24 k-points, bands at 8 k-points): 21 s on 4 vCPUs (AMD EPYC).", "r²SCAN+SOC single point with band energies, 3 runs (18 atoms, 24 k-points): from 35 s (bands at 23 k-points) to 74 s (bands at 59 k-points) on 16 vCPUs (Intel Xeon), summing to 2.5 min.", "r²SCAN+SOC single point with band energies (18 atoms, 24 k-points, bands at 124 k-points): 2.2 min on 16 vCPUs (Intel Xeon).", "BoltzTraP2, band interpolation and Boltzmann transport, 3 runs (18 atoms, 15 bands): from 10 s (190 irreducible k-points) to 11 s (142 irreducible k-points) on 4 vCPUs (AMD EPYC), summing to 32 s.", "BoltzTraP2, band interpolation and search for valleys (18 atoms, 15 bands, 72 irreducible k-points): 2 s on 4 vCPUs (AMD EPYC).", "Together these used 86 vCPU-minutes."]}}